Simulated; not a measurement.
{"material": "AlN with Si on 4.17% of the cation sites and C on 4.17% of the anion sites, stress-free", "series": ["AlN with n Si on cation sites and n C on anion sites, in a cell of 48 formula units, stress-free: the number n changes", "Wurtzites with 2 Si on cation sites and 2 C on anion sites, in a cell of 48 formula units, stress-free: the host changes", "AlN with 2 X on cation sites and 2 C on anion sites, in a cell of 48 formula units, stress-free: the element X changes"], "method": "Plane-wave PAW DFT in our DFT code, with static nuclei, in a neutral periodic cell of 48 formula units, Al46Si2C2N46. Structures were searched with the learned potential PET-MAD, which also proposed the steps, and relaxed on r²SCAN+rVV10's forces at the k-point (¼, ¼, ¼). Values in r²SCAN, PBEsol and LDA are each relaxed again in that functional, on its own lattice, and HSE06's are single points on the r²SCAN+rVV10 structures. Energies, gaps and charges are taken on four k-points that include Γ, after a search for lower electronic states, which also tries spin in the main method, and in the others if the gap is narrow. A gap is between the last filled and the first empty level there, a defect's included. The smooth cutoff is centred at 570 eV, or 510 eV in HSE06. The cell's size and c/a are free, and it keeps its hexagonal shape. The cations are in one fixed quasi-random arrangement. Coordinations are Hoppe's effective ones, with their weighted bond lengths. The dopants' and vacancies' sites aren't searched again in the reversed state, so it can differ in energy. Uniform reversal is a climbing elastic band on which the columns of atoms along c are held in step. The atoms are otherwise free. A barrier is its top over the starting state. That top wasn't tested for a second unstable direction, so a lower way may lie beside it. The polarisation is half the charge that a reversal moves along c, by Berry phases. Those phases, and the images' and the reversed state's energies, are at (¼, ¼, ¼). The steepest slope is the field along c at which the band's own path would run downhill throughout. Nothing is relaxed in a field, so it only estimates the intrinsic coercive field. Real films switch by nuclei and moving walls, at lower fields. The free path holds no atoms, and its barrier depends on the cell's size. It was searched with PET-MAD, on which its way between the saddles rests. The other methods have only the saddle that is highest in the main one.", "known_errors": ["The checks against measurements give mean differences, for r²SCAN+rVV10 unless another method is named. Our marks were set beforehand. A value's is in brackets, and changes between compositions or stresses have to be within 50% of their size, with 80% going the right way.", "The polarisation, against the remanent one of AlScN, AlBN, AlYN, AlGdN, GaScN and ZnMgO films: 7% off on 15 values (mark 10%); the changes are 37% off; 6 of 6 go the right way. This met our marks.", "The steepest slope of a uniform reversal's energy against its polarisation, in stress-free cells, against alloy films' coercive fields: 4.0 times as large on 9 values (mark 50%). This missed our marks. In clamped AlScN it's 6 times. Films switch by nuclei and moving walls.", "That slope's relative changes, against those of coercive fields: the changes are 39% off; 12 of 14 go the right way. This met our marks.", "Barriers have no measured values. Other dopants weren't checked, nor the effects of vacancies.", "VASP's r²SCAN+rVV10 differs by 1% on 6 barriers (of 228 meV per formula unit on average).", "In undoped crystals, on 24 barriers (of 409 meV per formula unit on average), the differences from the RPA are 3% for r²SCAN+rVV10, 4% for r²SCAN, 8% for PBEsol, 4% for LDA and 2% for HSE06.", "The free path is searched twice, the second time harder, and the lower sound one is kept. ", "Our DFT code warns that the Berry phases' mesh is coarse, but 2×2×4 k-points changed 7 polarisations by 0.2% at most.", "Another quasi-random arrangement of the dopants changed 12 uniform barriers by 4% on average, and 19 meV per formula unit at most."], "starting_state": {"r²SCAN+rVV10": {"a_A": 3.104, "c_A": 4.974, "c_over_a": 1.603, "mean_u": 0.3817, "least_and_most_buckling_of_a_column_A": [0.55, 0.65], "volume_per_cation_site_A3": 20.75, "by_element": {"Al": {"coordination": 4.0, "bond_A": 1.893, "bader_charge_e": 2.5}, "Si": {"coordination": 4.0, "bond_A": 1.798, "bader_charge_e": 3.09}, "N": {"coordination": 4.0, "bond_A": 1.888, "bader_charge_e": -2.5}, "C": {"coordination": 3.8, "bond_A": 1.883, "bader_charge_e": -3.05}}}, "gap_eV": {"r²SCAN+rVV10": 4.39, "HSE06": 5.08}}, "uniform_reversal": {"by the layered hexagonal structure": {"motion": "Each buckled layer flattens, and buckles the other way.", "barrier_meV_per_formula_unit": {"r²SCAN+rVV10": 247.1, "r²SCAN": 256.2, "PBEsol": 212.8, "LDA": 212.2, "HSE06": 244.9}, "polarisation_uC_per_cm2": {"r²SCAN+rVV10": 136.6, "r²SCAN": 136.4, "PBEsol": 135.5, "LDA": 137.7}, "steepest_slope_as_a_field_there_and_back_MV_per_cm": {"r²SCAN+rVV10": [32.0, 32.6], "r²SCAN": [32.6, 33.2], "PBEsol": [27.8, 28.1], "LDA": [28.3, 28.7]}, "reversed_state's_energy_meV_per_formula_unit": {"r²SCAN+rVV10": 0.9, "r²SCAN": 0.9, "PBEsol": 0.9, "LDA": 0.9}, "r²SCAN+rVV10": {"anions'_mean_travel_against_the_cations_A": 1.177, "effective_charge_of_an_anion_over_that_travel_e": -3.01, "images": {"charge_switched_uC_per_cm2": [0.0, 6.9, 15.6, 27.5, 44.1, 63.6, 85.2, 120.2, 162.0, 188.1, 212.0, 230.6, 245.4, 257.1, 266.2, 273.2], "energy_meV_per_formula_unit": [0.0, 13.2, 46.8, 96.2, 155.8, 206.0, 236.5, 246.3, 247.3, 237.9, 202.9, 153.2, 99.1, 49.6, 14.4, 0.9], "largest_force_left_eV_per_A": 0.07}}, "top": {"r²SCAN+rVV10": {"a_A": 3.27, "c_A": 4.213, "c_over_a": 1.288, "mean_u": 0.5204, "least_and_most_buckling_of_a_column_A": [-0.09, -0.08], "volume_per_cation_site_A3": 19.51, "by_element": {"Al": {"coordination": 4.5, "bond_A": 1.937, "bader_charge_e": 2.52}, "Si": {"coordination": 3.9, "bond_A": 1.823, "bader_charge_e": 3.09}, "N": {"coordination": 4.4, "bond_A": 1.931, "bader_charge_e": -2.52}, "C": {"coordination": 4.5, "bond_A": 1.928, "bader_charge_e": -3.13}}}, "gap_eV": {"r²SCAN+rVV10": 3.77, "HSE06": 4.49}}}}, "lowest_free_path_found": {"search": "PET-MAD relaxed 10 paths, towards 1 reversed state. The one that was kept, by its r²SCAN+rVV10 top, began as the route by the layered hexagonal structure, taken by single columns. It has 23 high summits in PET-MAD, of which r²SCAN+rVV10 refined 1.", "barrier_meV_per_formula_unit": {"r²SCAN+rVV10": 91.5, "r²SCAN": 88.1, "PBEsol": 89.1, "LDA": 92.3, "HSE06": 88.8}, "r²SCAN+rVV10": {"barrier_eV_per_cell": 4.39, "barrier_over_the_lowest_uniform_one": 0.37, "columns_at_the_top": {"under a fifth of the way": 10, "on their way": 1, "over four fifths of the way": 13}}, "top": {"r²SCAN+rVV10": {"a_A": 3.116, "c_A": 5.026, "c_over_a": 1.613, "mean_u": 0.516, "least_and_most_buckling_of_a_column_A": [-0.67, 0.67], "volume_per_cation_site_A3": 21.13, "by_element": {"Al": {"coordination": 3.9, "bond_A": 1.888, "bader_charge_e": 2.5}, "Si": {"coordination": 4.0, "bond_A": 1.793, "bader_charge_e": 3.1}, "N": {"coordination": 3.9, "bond_A": 1.882, "bader_charge_e": -2.5}, "C": {"coordination": 3.8, "bond_A": 1.882, "bader_charge_e": -3.06}}}, "gap_eV": {"r²SCAN+rVV10": 4.04, "HSE06": 4.72}}}, "changes": {"from": "AlN, stress-free", "the barrier to uniform reversal by the layered hexagonal structure, in meV per formula unit": {"r²SCAN+rVV10": 20.9, "r²SCAN": 21.4, "PBEsol": 18.3, "LDA": 18.1, "HSE06": 21.3, "methods_agree_on_the_sign": "yes"}, "the barrier on the lowest free path found, in meV per formula unit": {"r²SCAN+rVV10": -3.5, "r²SCAN": -3.3, "PBEsol": -3.4, "LDA": -3.7, "HSE06": -3.2, "methods_agree_on_the_sign": "yes"}, "the polarisation that reverses by the layered hexagonal structure, in μC/cm²": {"r²SCAN+rVV10": 1.6, "r²SCAN": 1.7, "PBEsol": 1.7, "LDA": 1.7, "methods_agree_on_the_sign": "yes"}}, "r²SCAN+rVV10_structure_at_the_top_by_the_layered_hexagonal_structure": {"cell_A": [[9.811, 0.0, 0.0], [0.0, 11.328, 0.0], [0.0, 0.0, 8.427]], "fractional_positions": {"Al": "0.9998 0.9989 0.9697; 0.1658 0.2495 0.9639; 0.9987 0.1665 0.2148; 0.1668 0.4147 0.2162; 0.9999 0.0004 0.4611; 0.1663 0.2462 0.4666; 0.9991 0.1650 0.7157; 0.1671 0.4151 0.7143; 0.0004 0.4998 0.9649; 0.1659 0.7505 0.9678; 0.9993 0.6644 0.2157; 0.1669 0.9160 0.2217; 0.0012 0.4995 0.4656; 0.1692 0.7497 0.4631; 0.0018 0.6669 0.7147; 0.1669 0.9174 0.7101; 0.3320 0.0004 0.9700; 0.5012 0.2512 0.9652; 0.3351 0.1685 0.2110; 0.5003 0.4196 0.2171; 0.5014 0.2492 0.4652; 0.3341 0.1649 0.7200; 0.4995 0.4164 0.7134; 0.3329 0.4987 0.9644; 0.4991 0.7500 0.9702; 0.3336 0.6644 0.2115; 0.5035 0.9172 0.2080; 0.3328 0.4999 0.4661; 0.4973 0.7509 0.4614; 0.3325 0.6668 0.7192; 0.4980 0.9179 0.7229; 0.6678 0.0008 0.9629; 0.8338 0.2510 0.9655; 0.6671 0.1675 0.2151; 0.8339 0.4188 0.2163; 0.6650 0.0014 0.4671; 0.8331 0.2511 0.4649; 0.6674 0.1673 0.7152; 0.8342 0.4169 0.7141; 0.6675 0.4994 0.9601; 0.8345 0.7495 0.9601; 0.8294 0.9152 0.2163; 0.6667 0.5028 0.4709; 0.8324 0.7487 0.4708; 0.6650 0.6682 0.7189; 0.8340 0.9171 0.7141", "Si": "0.3343 0.0000 0.4602; 0.6662 0.6674 0.2112", "N": "0.9952 0.9998 0.2207; 0.1674 0.2479 0.2279; 0.9976 0.1668 0.4750; 0.1674 0.4139 0.4757; 0.9983 0.9998 0.7305; 0.1672 0.2480 0.7230; 0.9997 0.1675 0.9760; 0.1661 0.4151 0.9752; 0.0010 0.4985 0.2262; 0.1658 0.7462 0.2209; 0.0003 0.6665 0.4742; 0.0007 0.4996 0.7247; 0.1654 0.7503 0.7302; 0.9981 0.6658 0.9767; 0.1673 0.9173 0.9817; 0.3389 0.0027 0.2240; 0.5011 0.2521 0.2263; 0.3364 0.1579 0.4755; 0.5010 0.4165 0.4733; 0.3330 0.0014 0.7286; 0.4998 0.2503 0.7245; 0.3338 0.1686 0.9754; 0.5019 0.4174 0.9776; 0.3321 0.4982 0.2255; 0.3325 0.6646 0.4807; 0.4916 0.9241 0.4803; 0.3336 0.4977 0.7255; 0.5000 0.7512 0.7290; 0.3317 0.6642 0.9705; 0.5007 0.9198 0.9704; 0.6663 0.0021 0.2272; 0.8324 0.2522 0.2251; 0.6674 0.1677 0.4760; 0.8326 0.4179 0.4745; 0.6676 0.0005 0.7235; 0.8337 0.2510 0.7258; 0.6671 0.1674 0.9748; 0.8329 0.4175 0.9763; 0.6687 0.5101 0.2267; 0.8249 0.7432 0.2266; 0.6663 0.6677 0.4784; 0.8319 0.9157 0.4732; 0.6664 0.4999 0.7241; 0.8339 0.7500 0.7241; 0.6699 0.6648 0.9741; 0.8313 0.9144 0.9776", "C": "0.1755 0.9215 0.4693; 0.5082 0.7467 0.2222"}}, "run_times": ["one route's r²SCAN+rVV10 relaxations and elastic bands in our DFT code, with starts and steps from PET-MAD (96 atoms): 1,803 s on 8 vCPUs (AMD EPYC 9755).", "a search for paths with PET-MAD, and its r²SCAN+rVV10 saddles in our DFT code, 2 runs (96 atoms): 2,779 to 4,651 s each on 16 vCPUs (AMD EPYC 9755, Intel Xeon 6975P-C).", "r²SCAN+rVV10 single points in our DFT code, with a search for lower electronic states and Bader charges (96 atoms): 357 s on 8 vCPUs (AMD EPYC 9755).", "the phases, bands and saddle relaxed again in r²SCAN, in our DFT code, with steps from PET-MAD (96 atoms): 452 s on 8 vCPUs (AMD EPYC 9755).", "r²SCAN single points in our DFT code, with a search for lower electronic states (96 atoms): 111 s on 8 vCPUs (AMD EPYC 9755).", "the phases, bands and saddle relaxed again in PBEsol, in our DFT code, with steps from PET-MAD (96 atoms): 393 s on 8 vCPUs (AMD EPYC 9755).", "PBEsol single points in our DFT code, with a search for lower electronic states (96 atoms): 61 s on 8 vCPUs (AMD EPYC 9755).", "the phases, bands and saddle relaxed again in LDA, in our DFT code, with steps from PET-MAD (96 atoms): 246 s on 8 vCPUs (AMD EPYC 9755).", "LDA single points in our DFT code, with a search for lower electronic states (96 atoms): 44 s on 8 vCPUs (AMD EPYC 9755).", "HSE06 single points in our DFT code, with a search for lower electronic states (96 atoms): 29 s on one H100.", "r²SCAN+rVV10 single points in our DFT code, with a search for lower electronic states and Berry phases (96 atoms): 154 s on 8 vCPUs (AMD EPYC 9755).", "r²SCAN single points in our DFT code, with a search for lower electronic states and Berry phases (96 atoms): 141 s on 8 vCPUs (AMD EPYC 9755).", "PBEsol single points in our DFT code, with a search for lower electronic states and Berry phases (96 atoms): 95 s on 8 vCPUs (AMD EPYC 9755).", "LDA single points in our DFT code, with a search for lower electronic states and Berry phases (96 atoms): 88 s on 8 vCPUs (AMD EPYC 9755)."]}